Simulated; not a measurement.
{"formula": "Ca3Pd4In7", "space_group": "C2/m", "property": "plasma frequency and Fermi velocity", "method": {"name": "r²SCAN", "program": "The DFT code and BoltzTraP2 26.3.1", "known_error": "In our tests on 28 metals, its plasma frequencies missed the measured ones by 13% in the median and were mostly too high, most of all in the magnets Fe and FeSn, at 1.7 and 2.6 times the measured."}, "notes": ["BoltzTraP2 interpolated the bands from 4087 irreducible k-points. The sums over the Fermi surface are at 300 K, without spin–orbit coupling. The plasma frequency is Drude's, unscreened. All electrons are taken to have one mean free path λ, which isn't calculated. Correlations that make electrons heavier are left out."], "structure": {"cell": {"a": 16.575, "b": 4.508, "c": 9.999, "beta": 122.63}, "sites": [["Ca", "2a", 0, 0, 0], ["Ca", "4i", 0.3069, 0, 0.2997], ["Pd", "4i", 0.1177, 0, 0.8345], ["Pd", "4i", 0.3349, 0, 0.719], ["In", "2c", 0, 0, 0.5], ["In", "4i", 0.159, 0, 0.4265], ["In", "4i", 0.316, 0, 0.9709], ["In", "4i", 0.4971, 0, 0.7155]], "relaxed_in": "r²SCAN", "starting_structure": "a calculated one from the Alexandria database"}, "values": {"plasma_frequency_eV": 3.95, "rms_fermi_velocity_1e5_m_per_s": 6.02, "resistivity_times_mean_free_path_1e-16_ohm_m2": 20.4, "lowest_plasma_frequency_eV": 3.26, "highest_plasma_frequency_eV": 4.93, "resistivity_times_mean_free_path_along_best_axis_1e-16_ohm_m2": 13.4, "resistivity_times_mean_free_path_along_worst_axis_1e-16_ohm_m2": 28.3}, "ground_state": {"method": "r²SCAN", "program": "dft", "energy_above_hull_meV_per_atom": 44, "magnetic_order": "none"}, "notes_on_the_results": {"notes": ["The plasma frequency is 4.93 eV along b, 3.45 at 6° from the normal to the bc plane and 3.26 at 6° from c, with a root mean square of 3.95. On their own k-mesh, these sums have 0.37 states per eV and atom at the Fermi level.", "The resistivity times λ is 13.4 × 10⁻¹⁶ Ω m² along b, 26.8 at 6° from the normal to the bc plane and 28.3 at 6° from c, with a harmonic mean of 20.4."]}, "run_times": {"this_property": ["r²SCAN single point with band energies, 13 runs (14 atoms, 144 k-points): from 16 s (bands at 72 k-points) to 62 s (bands at 1,022 k-points) on 16 vCPUs (AMD EPYC), summing to 9.7 min.", "BoltzTraP2, band interpolation and Boltzmann transport, 4 runs (14 atoms, 9 bands): from 3 s (72 irreducible k-points) to 14 s (1,397 irreducible k-points) on 4 vCPUs (AMD EPYC), summing to 29 s.", "BoltzTraP2, band interpolation and Boltzmann transport (14 atoms, 9 bands, 4,087 irreducible k-points): 47 s on 32 vCPUs (AMD EPYC).", "Together these used 3.0 vCPU-hours."]}}